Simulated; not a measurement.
{"formula": "Y2PdTe3", "space_group": "Pnma", "property": "relaxed structure and formation energy", "method": {"name": "r²SCAN+rVV10", "program": "our DFT code"}, "notes": ["The values with spin–orbit coupling rest on a further run, with no atom moved. All the others leave it out. In our tests on six compounds, our DFT code and VASP differed by 0.01 eV per atom on average in the coupling's effect on the formation energy.", "The hull is built from a list of measured and predicted phases of these elements, in the same method. Most of those were relaxed by a learned potential and then loosely by DFT, which in a few left the potential's cell as it was.", "In our tests the cohesive energies of 22 transition metals missed by 0.4 eV per atom on average, and a compound carries its elements' errors in proportion.", "A label such as Y1 counts that element's sites, in the structure's order.", "Our list of phases has no other structure of this formula, so none was compared.", "Without spin–orbit coupling, a narrow gap in r²SCAN+rVV10 of a compound of Sb, Te, Hg or Tl can be too wide as well as too narrow."], "caution": "Some of these results are doubtful; see the notes after them.", "structure": {"cell": {"a": 12.385, "b": 4.303, "c": 11.941}, "sites": [["Y", "4c", 0.034, 0.25, 0.1882], ["Y", "4c", 0.2039, 0.25, 0.4843], ["Pd", "4c", 0.2934, 0.25, 0.7415], ["Te", "4c", 0.1142, 0.25, 0.9379], ["Te", "4c", 0.3074, 0.25, 0.1755], ["Te", "4c", 0.4574, 0.25, 0.8805]], "relaxed_in": "r²SCAN+rVV10", "before_relaxation": {"source": "a calculated one from the Alexandria database", "space_group": "Pnma", "cell": {"a": 12.558, "b": 4.323, "c": 11.904}, "sites": [["Y", "4c", 0.0367, 0.25, 0.1904], ["Y", "4c", 0.2072, 0.25, 0.4797], ["Pd", "4c", 0.2882, 0.25, 0.7484], ["Te", "4c", 0.1123, 0.25, 0.937], ["Te", "4c", 0.31, 0.25, 0.1737], ["Te", "4c", 0.4579, 0.25, 0.8807]]}}, "values": {"formation_energy_eV_per_atom": -1.386, "energy_above_hull_meV_per_atom": 43, "cohesive_energy_eV_per_atom": 4.83, "band_gap_eV": 0.39, "gap_is_direct": true, "least_direct_gap_eV": 0.39, "density_g_per_cm3": 6.96, "volume_Å3_per_atom": 26.52, "magnetic_order": "none", "formation_energy_with_spin_orbit_eV_per_atom": -1.376, "band_gap_with_spin_orbit_eV": 0.35, "least_direct_gap_with_spin_orbit_eV": 0.37, "dimensions_of_bonding": 3, "is_polar": false, "nearest_neighbours_Å": {"Pd–Te": 2.61, "Y–Pd": 3.1, "Y–Te": 3.14}, "neighbours": {"Y1": "2 Pd at 3.10 Å and 7 Te at 3.15 to 3.39 Å", "Y2": "7 Te at 3.14 to 3.45 Å and 3 Pd (1 at 3.27 and 2 at 3.61 Å) [1 more Te at 3.90 Å]", "Pd": "4 Te (2 at 2.61, 1 at 2.62 and 1 at 3.23 Å) and 5 Y (2 at 3.10, 1 at 3.27 and 2 at 3.61 Å) [PdTe₃ trigonal plane]", "Te1": "5 Y (1 at 3.15, 2 at 3.16 and 2 at 3.20 Å) and 1 Pd at 3.23 Å", "Te2": "2 Pd at 2.61 Å (111° apart) and 4 Y (2 at 3.14, 1 at 3.24 and 1 at 3.39 Å)", "Te3": "1 Pd at 2.62 Å and 5 Y (2 at 3.15, 2 at 3.19 and 1 at 3.45 Å)"}, "lowest_mixture_of_other_formulas": [{"formula": "Y2Te3", "space_group": "Fddd", "share_of_atoms": 0.754, "formation_energy_eV_per_atom": -1.685, "structure_is_from": "the Materials Project"}, {"formula": "YPd3", "space_group": "Pm-3m", "share_of_atoms": 0.127, "formation_energy_eV_per_atom": -0.881, "structure_is_from": "the Materials Project"}, {"formula": "Pd3Te2", "space_group": "R32", "share_of_atoms": 0.119, "formation_energy_eV_per_atom": -0.389, "structure_is_from": "OQMD"}], "energy_above_that_mixture_meV_per_atom": 43}, "notes_on_the_results": {"notes": ["DFT reaches this structure both by itself and after a learned potential has taken the relaxation's first steps. No distortion of lower symmetry was looked for, except any that an order of spins or orbitals brings, so the crystal may be unstable against one.", "With a gap as narrow as this crystal's, r²SCAN+rVV10 can put the wrong valley lowest, as it does in Ge.", "Through its 7 Te, Y1 shares edges with 10 Y and 4 Pd, and corners with 6 Y and 1 Pd. Through its 7 Te, Y2 shares faces with 2 Y, edges with 8 Y and 3 Pd, and corners with 4 Y and 3 Pd. Through its 4 Te, Pd shares edges with 7 Y, and corners with 4 Y and 2 Pd (Pd–Te–Pd 111°).", "The formation energy is relative to hcp Y (ferromagnetic in r²SCAN+rVV10, unlike the real metal; the moments lower that metal by about 40 meV per Y atom), fcc Pd (ferromagnetic in r²SCAN+rVV10, unlike the real metal; the moments lower that metal by about 10 meV per Pd atom) and trigonal Te.", "No moments survive from a start with parallel spins.", "The band gap is direct, at a point near k = (0, 0, 0.36). The valence bands are as high at Γ, to within 0.01 eV. Here k is in the reciprocal axes of the conventional cell.", "Spin–orbit coupling changes the gap by at most a third, and on average narrows the direct gaps by under a third of the least one, so the bands are taken not to be inverted by it. Its band edges weren't searched for again with spin–orbit coupling, so its gap with that may be too wide."], "on_the_method": {"known_error": "On compounds with a large volume per atom in our tests, it missed measured formation enthalpies by 0.06 eV per atom and volumes by 1.7% on average. Its competing phases and elements may have used any of our builds. Put on one zero, their energies agreed within 0.13 meV per atom in nine of ten, but about one magnetic run in fifty ended in another state."}}, "run_times": {"relaxation_and_ground_state": ["The learned potential PET-MAD, first guess at the structure, which DFT may not use (24 atoms): 18 s on 4 vCPUs (AMD EPYC).", "Our DFT code, r²SCAN+rVV10 single point, 5 runs (24 atoms): from 12 s (20 k-points, spin-polarised) to 20 s (96 k-points) on 16 vCPUs (AMD EPYC), summing to 87 s.", "Our DFT code, r²SCAN+rVV10 single point (24 atoms, 20 k-points): 17 s on 4 vCPUs (AMD EPYC).", "Our DFT code, r²SCAN+rVV10 relaxation, 2 runs (24 atoms): 22 s (20 k-points, 6 steps) and 33 s (32 k-points, 8 steps) on 16 vCPUs (AMD EPYC).", "Our DFT code, r²SCAN+rVV10 single point with band energies, 3 runs (24 atoms, 40 k-points): from 14 s (bands at 13 k-points) to 35 s (bands at 77 k-points) on 16 vCPUs (AMD EPYC), summing to 64 s.", "Our DFT code, r²SCAN+rVV10+SOC single point with band energies (24 atoms, 20 k-points, bands at 13 k-points): 64 s on 16 vCPUs (AMD EPYC).", "Together these used 74 vCPU-minutes."]}}